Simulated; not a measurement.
{"material": "amorphous Co₆₈Nb₁₈Hf₁₄", "nominal_atomic_percent": {"Co": 68.0, "Hf": 14.0, "Nb": 18.0}, "how_its_cells_were_made": "The learned potential PET-OMat-S 1.0 cooled 4 melts of about 100 atoms (starting temperature 1900 to 2100 K) at 15 to 45 K/ps, with its pressure corrected to DFT's, to 45% of their starting temperature, and then to 300 K in a few ps. VASP, in r²SCAN at one k-point, with collinear spin from a ferromagnetic start, then relaxed each glass's atoms and volume at 0 K. So fast a quench leaves more disorder than a real glass has, and the composition may really crystallise or unmix.", "cell": "Number 2 of 4. One cell's values scatter about the glass's.", "atoms_in_the_cell": {"Co": 68, "Hf": 14, "Nb": 18}, "structure": {"method": "A learned potential's quench, relaxed in r²SCAN by VASP.", "cubic_cell_side_angstrom": 11.04, "positions_angstrom": {"Co": [[0.22, 6.09, 4.15], [0.97, 4.49, 5.84], [9.78, 5.56, 6.24], [0.69, 2.13, 5.18], [6.76, 2.16, 4.73], [6.54, 2.28, 10.01], [3.0, 1.75, 10.07], [1.64, 5.09, 1.72], [10.35, 7.45, 2.52], [9.67, 4.76, 10.76], [8.75, 8.92, 3.12], [10.38, 9.47, 9.29], [2.61, 8.1, 10.76], [4.69, 1.58, 3.83], [9.7, 7.8, 5.59], [2.91, 2.66, 1.94], [9.34, 2.5, 1.33], [7.11, 9.92, 1.3], [1.85, 0.68, 0.82], [9.44, 9.29, 0.79], [5.89, 6.24, 4.92], [2.71, 9.27, 4.1], [8.19, 0.21, 8.8], [6.14, 7.43, 9.11], [4.64, 2.29, 6.26], [3.05, 3.24, 4.77], [5.42, 3.18, 2.34], [0.25, 1.74, 2.41], [2.46, 5.48, 7.47], [7.79, 0.73, 0.12], [8.79, 9.28, 7.36], [6.55, 8.14, 3.05], [9.58, 10.09, 4.97], [4.79, 10.02, 3.04], [0.97, 9.61, 0.09], [2.81, 0.71, 5.76], [5.29, 4.03, 4.53], [7.75, 0.02, 6.31], [3.41, 10.42, 10.55], [0.7, 6.86, 6.44], [2.62, 3.97, 9.18], [7.63, 4.41, 5.71], [4.69, 2.59, 8.66], [0.12, 9.22, 6.94], [3.79, 0.48, 7.93], [3.61, 4.73, 2.89], [0.5, 2.19, 8.96], [3.73, 6.23, 0.93], [1.17, 3.71, 3.47], [6.22, 9.16, 7.5], [9.98, 4.07, 4.49], [8.26, 6.21, 9.72], [9.81, 7.27, 8.1], [7.19, 1.74, 2.24], [8.56, 4.6, 8.04], [6.1, 6.04, 10.99], [10.05, 3.2, 6.74], [7.55, 8.73, 5.3], [2.9, 9.69, 1.67], [7.76, 3.92, 3.21], [9.04, 0.19, 2.22], [4.48, 7.22, 7.08], [4.13, 7.58, 2.97], [6.51, 4.57, 9.13], [0.71, 8.4, 4.66], [4.02, 8.92, 8.8], [0.74, 10.84, 5.17], [1.79, 5.75, 10.58]], "Hf": [[5.7, 10.91, 9.38], [2.93, 6.25, 4.93], [9.25, 1.68, 4.32], [7.18, 2.29, 7.32], [1.58, 10.84, 8.86], [4.33, 3.88, 0.09], [4.88, 0.76, 1.18], [0.22, 10.07, 2.59], [10.21, 0.68, 7.23], [5.09, 8.46, 0.59], [0.11, 4.9, 8.54], [10.73, 7.22, 10.9], [0.85, 3.18, 0.21], [4.96, 4.69, 7.05]], "Nb": [[3.96, 6.39, 9.45], [8.03, 7.1, 1.17], [2.54, 0.65, 3.33], [5.27, 0.03, 5.97], [2.16, 2.62, 7.25], [8.04, 8.82, 9.8], [8.35, 6.31, 4.08], [1.47, 7.75, 8.58], [6.99, 10.76, 3.76], [7.41, 3.94, 0.56], [10.08, 4.87, 2.09], [10.34, 0.46, 10.94], [9.22, 2.61, 9.53], [1.83, 7.49, 2.16], [5.08, 8.51, 5.11], [2.74, 9.19, 6.58], [7.39, 6.81, 7.01], [5.81, 5.74, 2.35]]}}, "density": {"method": "The volume that VASP's r²SCAN gave after the learned potential's quench.", "known_error": "Against 31 measured amorphous metals it was 3% high on average, and its root-mean-square error in a change was 9%.", "g_per_cm3": 10.1}}